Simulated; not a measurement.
{"formula": "Lu3Ga5O12", "space_group": "Ia-3d", "property": "large polarons", "method": {"name": "r²SCAN, by Fröhlich's model and Feynman's solution of it, from the band masses, the Born charges and the vibrations at Γ", "program": "dft", "known_error": "In our tests on six simple semiconductors and halides, the electrons' coupling lay within 20% of the value that follows from measurements in five (listed by Devreese, arXiv:cond-mat/0004497) and was half of it in CuCl (whose measured phonon we took from memory), and holes, edges of d or f bands and compounds of Pb, Bi or Po weren't tested."}, "notes": ["r²SCAN puts lutetium's filled 4f level too high, which may make the holes too heavy. In our tests on 66 wide-gap oxides of Lu, their conductivity mass in r²SCAN was typically 1.5 times that on HSE06's bands, and in 20 it was over twice that.", "Masses are in electron masses, at the polar phonons' energy from each band edge, and α is the Fröhlich coupling. The model leaves out short-range forces, which can trap a carrier whatever its α.", "The remaining notes are on the crystal's structure and ground state.", "The gap in r²SCAN is typically 20 to 30% too narrow, by our tests."], "structure": {"cell": {"a": 12.172}, "sites": [["Lu", "24c", 0.125, 0, 0.25], ["Ga", "16a", 0, 0, 0], ["Ga", "24d", 0.375, 0, 0.25], ["O", "96h", 0.0266, 0.0569, 0.6505]], "relaxed_in": "r²SCAN", "starting_structure": "a calculated one from the Materials Project"}, "values": {"electron_frohlich_coupling": 1.51, "electron_polaron_binding_meV": 103, "electron_polaron_mass_m_e": 0.43, "hole_frohlich_coupling": 5.22, "hole_polaron_binding_meV": 376, "hole_polaron_mass_m_e": 17, "mean_longitudinal_polar_phonon_meV": 66}, "ground_state": {"method": "r²SCAN", "program": "dft", "energy_above_hull_meV_per_atom": 0, "magnetic_order": "none"}, "notes_on_the_results": {"notes": ["ε∞ is 3.88 and ε₀ is 13.2, and 1/ε∞ − 1/ε₀, as a mean over directions, is 0.182. The longitudinal polar modes that screen most lie between 42 and 90 meV.", "Electrons, at Γ: the conductivity mass is 0.32, and α uses ⟨√m⟩² = 0.32. Summed over the polar modes, α is 1.51, and with a mean phonon of 66 meV the length √(ħ/2mω) is 13.3 Å. The polaron is bound by 103 meV, and its mass is 0.43.", "Holes, at Γ: the conductivity mass is 3.8, and α uses ⟨√m⟩² = 3.8, over 3 bands. Summed over the polar modes, α is 5.22, and with a mean phonon of 66 meV the length √(ħ/2mω) is 3.9 Å. The polaron is bound by 376 meV, and its mass is 17. The bands' mixing, which is left out, would make the polaron heavier. So heavy a carrier, with so short a length, may really be a small polaron, which this model doesn't describe. Another valley at H, 0.06 eV further from the gap, is left out."]}, "run_times": {"this_property": ["r²SCAN DFPT Γ-point phonons, permittivity and Born charges with their ground state (80 atoms, 3×3×3 k-mesh, further k-points of its own for the field's response): 8.7 min on 16 vCPUs (AMD EPYC).", "r²SCAN single point with band energies, 4 runs (80 atoms, 3×3×3 k-mesh): from 16 s (bands at 2 k-points) to 64 s (bands at 49 k-points) on 16 vCPUs (AMD EPYC), summing to 1.9 min.", "Together these used 2.8 vCPU-hours."]}}